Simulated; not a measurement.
{"formula": "K4Pa3SnO12", "space_group": "Im-3m", "property": "Mössbauer parameters", "of": {"nucleus": "119Sn"}, "method": {"name": "r²SCAN", "program": "dft", "known_error": "In our tests its isomer shifts missed 27 measured ones by 0.12 mm/s on average, and its splittings were typically a quarter off, and too large for tin(II)."}, "notes": ["The parameters are for atoms at rest. Velocities are for the γ ray of 23.87 keV.", "The hyperfine field rests on the calculated magnetic order, leaves out its orbital and dipolar parts, and isn't given as a value. At Sb in Pd₂MnSb it was 15% too large (Phys. Rev. C 13, OSTI 7362589).", "The isomer shift is against CaSnO₃ or SnO₂, from the density at the nucleus by a straight line that is fitted to the measured shifts of 27 sites. How well it ranks similar crystals hasn't been tested.", "The values leave out spin–orbit coupling.", "The remaining notes are on the crystal's structure and ground state.", "Few compounds of Pa have been made, so a missing competing phase is likelier than usual.", "Without a U, r²SCAN can turn an insulating oxide or halide with moments into a metal.", "r²SCAN can give a metal moments that are too large, or that the real one lacks, and can choose the wrong order."], "caution": "The crystal's structure or ground state is in some doubt; see the notes after the results.", "structure": {"cell": {"a": 8.581}, "sites": [["K", "8c", 0.25, 0.25, 0.25], ["Pa", "6b", 0, 0.5, 0.5], ["Sn", "2a", 0, 0, 0], ["O", "12d", 0.25, 0, 0.5], ["O", "12e", 0.2458, 0, 0]], "relaxed_in": "r²SCAN", "starting_structure": "a calculated one from the Alexandria database"}, "values": {"sites": {"Sn": {"isomer_shift_mm_per_s": 0.18, "quadrupole_splitting_mm_per_s": 0, "contact_hyperfine_field_T": null}}}, "ground_state": {"method": "r²SCAN", "program": "dft", "energy_above_hull_meV_per_atom": 66, "magnetic_order": "ferromagnetic", "kind_of_order_is_decided_in_this_method": false}, "notes_on_the_results": {"notes": ["At Sn the calculation gives a contact hyperfine field of −9.6 T, counted as positive along the crystal's net spin moment.", "By Löwdin's projections, Sn's valence shell holds 0.86 s and 1.52 p electrons. These counts move charge from anions to cations, so they compare only between sites with like neighbours, and to about 0.03 electron. In a few test crystals an s electron was worth about +3.6 mm/s of shift, and a p electron −0.4.", "The remaining notes are on the crystal's structure and ground state.", "The magnetic order is undecided, since the lowest states are too close to rank with confidence.", "The ground state's Fermi level lies less than 0.1 eV below a gap of about 3.7 eV, with 1 hole between them for every 20 atoms. A functional without exact exchange, or a high symmetry, can spread out a carrier that the real crystal traps.", "The moments vanish in a run with spin–orbit coupling, so the magnetic order that is given may exist only without it."]}, "run_times": {"this_property": ["r²SCAN single point with electric field gradients, 2 runs (20 atoms, spin-polarised): 33 s (7×7×7 k-mesh) and 59 s (9×9×9 k-mesh) on 16 vCPUs (Intel Xeon).", "r²SCAN single point (20 atoms, 7×7×7 k-mesh, spin-polarised): 39 s on 16 vCPUs (Intel Xeon).", "Together these used 35 vCPU-minutes."]}}